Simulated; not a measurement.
{"formula": "Ba3MgTa2O9", "space_group": "P-3m1", "property": "relaxed structure and ground state", "method": {"name": "vdW-DF2", "program": "VASP 6.6.1", "in_general": "The crystal is relaxed with density functional theory in VASP, a plane-wave PAW code, using vdW-DF2, a nonlocal van der Waals functional, with spin. DFT starts from a learned potential's guess (PET-MAD or PET-OMat) where that lies near the starting structure, and from the starting structure too where the guess goes far. A few collinear magnetic orders are tried wherever a moment survives, and the relaxation keeps the starting symmetry unless such an order lowers it. All this is at 0 K, for perfectly ordered crystals, without zero-point energy, spin–orbit coupling or a Hubbard U. VASP gives the energies, forces and stresses, and our own optimiser moves the atoms and the cell, with the stress corrected for the finite cutoff."}, "values": {"volume_Å3_per_atom": 14.68, "density_g_per_cm3": 7.1, "formation_energy_eV_per_atom": -3.378, "band_gap_eV": 3.3, "least_direct_gap_eV": 3.48, "magnetic_order": "none"}, "structure": {"cell": {"a": 5.916, "c": 7.267}, "sites": [["Ba", "1a", 0, 0, 0], ["Ba", "2d", "1/3", "2/3", 0.3357], ["Mg", "1b", 0, 0, 0.5], ["Ta", "2d", "1/3", "2/3", 0.8227], ["O", "3e", 0.5, 0, 0], ["O", "6i", 0.1721, 0.8279, 0.6752]], "relaxed_in": "vdW-DF2", "starting_structure": "a measured one from the Crystallography Open Database", "before_relaxation": {"space_group": "P-3m1", "cell": {"a": 5.774, "c": 7.094}, "sites": [["Ba", "1a", 0, 0, 0], ["Ba", "2d", "1/3", "2/3", 0.335], ["Mg", "1b", 0, 0, 0.5], ["Ta", "2d", "1/3", "2/3", 0.8224], ["O", "3e", 0.5, 0, 0], ["O", "6i", 0.1708, 0.8292, 0.6748]]}}, "measured": ["Measured at an unlisted temperature: a = 5.774 Å and c = 7.094 Å (Lufaso, Chemistry of Materials, 2004; COD 4000400). The relaxed volume is 7.5% larger. In the measured cell, the relaxed fractional coordinates put every atom within 0.02 Å of its measured place."], "notes_on_the_results": {"notes": ["Relaxed Ba₃MgTa₂O₉: space group P-3m1, 15 atoms in the primitive cell, 14.68 Å³ per atom, 7.10 g/cm³", "Neighbours: Ba1 has 12 O (6 at 2.95 and 6 at 2.96 Å) [BaO₁₂ cuboctahedron]. Ba2 has 12 O (6 at 2.96, 3 at 2.97 and 3 at 2.98 Å) [BaO₁₂ cuboctahedron]. Mg has 6 O at 2.18 Å [MgO₆ octahedron]. Ta has 6 O (3 at 1.97 and 3 at 2.14 Å) [TaO₆ octahedron]. O1 has 2 Ta at 2.14 Å (180° apart) and 4 Ba (2 at 2.96 and 2 at 2.98 Å). O2 has 1 Ta at 1.97 Å, 1 Mg at 2.18 Å and 4 Ba (1 at 2.95, 2 at 2.96 and 1 at 2.97 Å). The shortest Ba–Ta distance is 3.54 Å and Ba–Mg 3.62 Å.", "Formation energy: −3.378 eV per atom, from bcc Ba (space group Im-3m), hcp Mg (space group P6_3/mmc), bcc Ta (space group Im-3m) and O₂ molecules.", "Magnetism: no moments survive from a start with parallel spins.", "Band gap (vdW-DF2): 3.30 eV, indirect, from A to Γ. The least direct gap is 3.48 eV, at a point near k = (0, 0, 0.1). Here k is in the reciprocal axes of the conventional cell."]}, "run_times": {"this_calculation": ["VASP, vdW-DF2 single point, 2 runs (15 atoms): 42 s (18 k-points, spin-polarised, light settings) and 80 s (100 k-points) on 32 vCPUs.", "The learned potential PET-OMat, finite-difference Hessian to precondition DFT's relaxation (15 atoms): 10 s on 4 vCPUs (AMD EPYC).", "VASP, vdW-DF2 relaxation (15 atoms, 18 k-points, 5 steps): 3.0 min on 32 vCPUs (AMD EPYC).", "VASP, vdW-DF2 single point with band energies (15 atoms, 4×4×4 k-mesh, bands at 51 k-points): 2.5 min on 32 vCPUs (Intel Xeon).", "Together these used 4.0 vCPU-hours."]}}